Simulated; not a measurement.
{"what": "The passage of one Mo atom through monolayer 1H-MoS₂ with no defect, at 2% biaxial tension.", "series": ["Metals through monolayer 1H-MoS₂ with no defect, at 2% biaxial tension (the metal changes)", "Mo through monolayer 1H-MoS₂ with no defect, under biaxial tension (the strain changes)"], "method": "Plane-wave PAW DFT in our DFT code, with a smooth cutoff about 450 eV, Gaussian smearing of 0.01 eV, a dipole correction and a search for lower electronic states at each minimum and top. Structures, and every value that names no other method, are from r²SCAN+rVV10 on Γ alone, at its own lattice constant. The values of HSE06+rVV10, rev-vdW-DF2, RPBE are single points at those structures, and not their own minima or saddles. HSE06's rVV10 has our DFT code's own fitted damping. RPBE has no dispersion. Each value under energies includes the change that r²SCAN+rVV10 gave on a Γ-centred 3×3 k-mesh. The periodic cell is neutral, with one guest, and the sheet free-standing, with no substrate, metal film or field. Energies are static, with no zero-point or thermal terms, and with collinear spin and no spin–orbit coupling.", "search": "The learned potential PET-MAD-S 1.6 proposed the structures: it dropped the atom on up to ten spots of each face (or of one, where they're alike) and put it at 16 random places in the sheet, all within 2.5 Å of the cell's middle, and relaxed 7 ways through, of which 2 had their minima relaxed in DFT. The minima and tops given here were then relaxed in r²SCAN+rVV10, with every atom free and the cell fixed, the tops by a climbing elastic band. The atom was also dropped on any of the usual sites that those lacked in r²SCAN+rVV10 itself. The path is the lowest over all those hops, which may be joined through copies by symmetry. Hops that looked far lower than the highest weren't climbed. No path was tried on which the atom stays behind in place of one of the sheet's, so a lower route may exist.", "lab_check": "The barriers are unchecked, as we found no measured one for a metal's passage through a known opening. Against related measurements, mostly on supported sheets or bulk crystals, r²SCAN+rVV10 missed two of our marks. Taking a top under the free atom's energy plus 0.3 eV as passable, it gave 4 of 5 reported outcomes (3 of them inferred with DFT's help), but not the only one that was blocked, Au at bilayer silica. For K on graphene it gave a binding 46% (0.46 eV) stronger, and a height just over 7% lower, than those on graphite, against marks of 25% and 7%. It met our marks on 6 bond lengths in graphene's holes (1.2% off on average; 4 are EXAFS fits of N-doped carbon powders) and on adatoms' sites and magnetism (5 of 6 right, but not Co's site).", "known_errors": "The search can miss a lower path or minimum. A second one, with other random starts and twice the effort, moved 5 of 58 random cases' barriers by over 0.1 eV: one down by 0.4 eV (53%), and four up by 8 to 14%. Another learned potential led DFT to a barrier over 0.1 eV lower in 2 of 27 (by 4 to 5%), and to such a deeper minimum in 1 of 28 (by 7% of its binding). Cells about twice as large moved 10 barriers by 0.05 eV on average (1.5% of their mean, but 45% of the smallest), and their binding energies by up to 7%, though the cases that depend most on the k-mesh weren't among them. In 4 cases VASP, on the same structures, differed by up to 0.02 eV in the barrier (at most 8%) and up to 0.13 eV in the binding energy (29% of that one).", "definitions": "A minimum counts if the guest has pulled none of the sheet's atoms from its place, or else only where no other was found. A landing is the lowest such one that an atom dropped from that side relaxed into, which can lie within the sheet, or at which the proposed paths stopped at over 2.1 Å from the middle on that side, if the way from there has the same top. A barrier is the path's top over that landing, so it leaves out the energy to get away again afterwards. The binding energy is the free atom's and the empty sheet's, less that of the deepest minimum that counts, which needn't lie on the path. A height is over the sheet's middle plane, as that lies about the atom. The solid metal is bcc Mo.", "empty_sheet": {"cell": "Mo27S54", "unstrained_lattice_constant_A": 3.172, "faces_are_alike": true, "widest_straight_channel_radius_to_the_nuclei_A": 1.87, "cell_moment_muB": {"r²SCAN+rVV10": 0.0, "HSE06+rVV10": 0.0, "rev-vdW-DF2": 0.0, "RPBE": 0.0}, "highest_filled_and_lowest_empty_level_from_the_upper_vacuum_eV": {"r²SCAN+rVV10": [-6.02, -4.72], "HSE06+rVV10": [-6.33, -4.63]}}, "free_atom_moment_muB": {"r²SCAN+rVV10": 6.0, "HSE06+rVV10": 6.0, "rev-vdW-DF2": 6.0, "RPBE": 6.0}, "outcome": "A trap lies on the path, out of which the atom has to climb about 2.1 eV in r²SCAN+rVV10, more than the barrier from above. In r²SCAN+rVV10 the cell's moment is 4 μB at the upper landing and 2 at the top, so the barrier assumes that the spin changes freely on the way.", "energies": {"barrier_from_above_eV": {"r²SCAN+rVV10": 1.16, "HSE06+rVV10": 0.8, "rev-vdW-DF2": 0.97, "RPBE": 1.31}, "binding_energy_eV": {"r²SCAN+rVV10": 2.41, "HSE06+rVV10": 2.47, "rev-vdW-DF2": 3.16, "RPBE": 1.98}, "top_over_the_free_atom_eV": {"r²SCAN+rVV10": -0.25, "HSE06+rVV10": -0.67, "rev-vdW-DF2": -0.93, "RPBE": 0.29}, "top_over_the_deepest_minimum_eV": {"r²SCAN+rVV10": 2.16, "HSE06+rVV10": 1.8, "rev-vdW-DF2": 2.23, "RPBE": 2.27}, "deepest_minimum_over_the_solid_metal_eV": {"r²SCAN+rVV10": 3.58}, "top_over_the_solid_metal_eV": {"r²SCAN+rVV10": 5.74}}, "landing_from_above": {"nearest_neighbours_A": {"S": [2.27, 2.38, 2.38], "Mo": [2.77]}, "guest_hirshfeld_moment_muB": 2.9, "guest_bader_charge_e": 0.93, "sheet_bonds_opened": ["Mo–S from 2.42 to 3.02 Å"], "largest_move_of_a_sheet_atom_A": 0.53, "cell_moment_muB": {"r²SCAN+rVV10": 4.0, "HSE06+rVV10": 4.0, "rev-vdW-DF2": 4.0, "RPBE": 4.0}, "highest_filled_and_lowest_empty_level_from_the_upper_vacuum_eV": {"r²SCAN+rVV10": [-5.04, -4.35], "HSE06+rVV10": [-5.32, -4.26]}}, "top_of_the_path": {"nearest_neighbours_A": {"S": [2.39, 2.39, 2.55, 2.55, 2.61, 2.65], "Mo": [2.41, 2.49, 2.49]}, "guest_hirshfeld_moment_muB": 0.06, "guest_bader_charge_e": 1.08, "sheet_bonds_opened": ["Mo–S from 2.42 to 3.68 Å", "Mo–S from 2.42 to 3.67 Å"], "largest_move_of_a_sheet_atom_A": 1.1, "cell_moment_muB": {"r²SCAN+rVV10": 2.0, "HSE06+rVV10": 2.0, "rev-vdW-DF2": 2.0, "RPBE": 2.0}, "highest_filled_and_lowest_empty_level_from_the_upper_vacuum_eV": {"r²SCAN+rVV10": [-5.7, -5.24], "HSE06+rVV10": [-6.03, -5.08]}, "energy_of_bending_the_sheet_alone_eV": 6.73}, "structures": {"about": "Cartesian positions in Å, from r²SCAN+rVV10, of the guest and of 24 of the sheet's atoms about its way.", "cell": [[14.561, 8.407, 0.0], [-14.561, 8.407, 0.0], [0.0, 0.0, 17.0]], "empty": ["Mo 3.24 1.87 0.00", "Mo 0.00 1.87 0.00", "S 1.62 0.93 1.54", "S 1.62 0.93 -1.54", "S 0.00 3.74 1.54", "S 0.00 3.74 -1.54", "Mo -3.24 -3.74 0.00", "S -1.62 -4.67 1.54", "S -1.62 -4.67 -1.54", "Mo 0.00 -3.74 0.00", "Mo -1.62 -0.93 0.00", "S 0.00 -1.87 1.54", "S 0.00 -1.87 -1.54", "Mo 1.62 -0.93 0.00", "S 3.24 -1.87 1.54", "S 3.24 -1.87 -1.54", "Mo -4.85 -0.93 0.00", "S -3.24 -1.87 1.54", "S -3.24 -1.87 -1.54", "S -4.85 0.93 1.54", "S -4.85 0.93 -1.54", "Mo -3.24 1.87 0.00", "S -1.62 0.93 1.54", "S -1.62 0.93 -1.54"], "landing_from_above": ["Mo -1.45 -1.03 2.77", "Mo 3.24 1.87 0.01", "Mo 0.02 1.89 0.02", "S 1.63 0.96 1.58", "S 1.62 0.91 -1.49", "S 0.00 3.77 1.53", "S 0.01 3.73 -1.54", "Mo -3.24 -3.76 0.02", "S -1.63 -4.69 1.57", "S -1.60 -4.66 -1.49", "Mo 0.02 -3.77 0.08", "Mo -1.70 -0.89 0.01", "S 0.36 -2.07 1.87", "S -0.03 -1.85 -1.39", "Mo 1.66 -0.94 0.08", "S 3.32 -1.88 1.56", "S 3.22 -1.86 -1.52", "Mo -4.90 -0.92 -0.02", "S -3.32 -1.88 1.57", "S -3.26 -1.88 -1.51", "S -4.88 0.95 1.51", "S -4.87 0.94 -1.56", "Mo -3.27 1.90 -0.02", "S -1.65 1.02 1.57", "S -1.61 0.96 -1.51"], "top_of_the_path": ["Mo -0.33 -0.19 0.32", "Mo 3.23 1.87 0.14", "Mo -0.02 2.28 0.19", "S 1.63 0.94 1.69", "S 1.48 0.85 -1.24", "S 0.01 4.03 1.73", "S 0.02 3.93 -1.48", "Mo -3.35 -3.83 -0.27", "S -1.71 -4.61 1.42", "S -1.54 -4.71 -1.62", "Mo 0.06 -3.79 0.03", "Mo -2.10 -1.21 -0.95", "S 0.27 -2.02 1.75", "S 0.19 -1.93 -1.47", "Mo 1.96 -1.15 0.19", "S 3.50 -2.01 1.73", "S 3.41 -1.95 -1.48", "Mo -4.99 -0.99 -0.27", "S -3.19 -1.84 1.03", "S -3.82 -2.20 -2.14", "S -4.85 0.82 1.42", "S -4.85 1.02 -1.62", "Mo -3.25 1.95 0.03", "S -1.61 1.24 1.75", "S -1.58 1.13 -1.47"]}, "run_times": ["relaxation with r²SCAN+rVV10 in our DFT code (3 atoms): 6 s on 8 vCPUs (AMD EPYC).", "starting structures, relaxed by the learned potential PET-MAD-S 1.6 (81 atoms): 57 s on 4 vCPUs (AMD EPYC).", "r²SCAN+rVV10 relaxations in our DFT code, with searches for lower electronic states, 20 runs (81 to 82 atoms): 134 to 737 s each on 16 vCPUs (AMD EPYC).", "a search for resting places and paths, by the learned potential PET-MAD-S 1.6 (82 atoms): 3,382 s on 8 vCPUs (AMD EPYC).", "r²SCAN+rVV10 climbing elastic band in our DFT code, with a search for lower electronic states at its top, 11 runs (82 atoms): 620 to 5,377 s each on 16 vCPUs (AMD EPYC, Intel Xeon).", "single points in our DFT code, with searches for lower electronic states, by r²SCAN+rVV10, rev-vdW-DF2, RPBE, 5 runs (1 to 82 atoms): 29 to 1,469 s each on 16 vCPUs (AMD EPYC).", "HSE06+rVV10 single point in our DFT code, started from r²SCAN+rVV10's, with searches for lower electronic states, 3 runs (82 atoms): 2,597 to 7,376 s each on 16 vCPUs (Intel Xeon).", "single points in our DFT code, with searches for lower electronic states, by r²SCAN+rVV10 (81 atoms): 260 s on 16 vCPUs (AMD EPYC).", "HSE06+rVV10 single point in our DFT code, started from r²SCAN+rVV10's, with searches for lower electronic states, 2 runs (1 to 81 atoms): 16 to 37 s each on one H200.", "r²SCAN+rVV10 relaxation of the solid metal in our DFT code (1 atoms): 9 s on 8 vCPUs (AMD EPYC)."]}